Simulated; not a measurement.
{"formula": "Ti10Al3Sb3", "space_group": "P-62m", "property": "Bader charges", "method": {"name": "r²SCAN, with Bader's analysis of the density", "program": "our DFT code", "known_error": "In our tests on over 100 crystals, our DFT code's and VASP's mean charges of an element differed by 0.01 e in the median, and by about 0.3 e at most, in perchlorates, where our DFT code's match a calculation with all the electrons."}, "notes": ["Sites are numbered by element in the order of the structure's list, and are given only where an element's atoms differ by 0.05 e or more.", "A Bader charge is not an oxidation state: in a salt it's usually smaller, and in an alloy it also counts how the atoms share the space.", "Our own script averages the atoms' charges, and gives any maximum of the density on a bond between two like atoms of a non-metal or metalloid to those atoms.", "Electrons between the atoms, as in an electride, count as an atom's unless the density has a maximum there.", "The values leave out spin–orbit coupling."], "values": {"mean_charges_e": {"Ti": 0.92, "Al": -1.26, "Sb": -1.82}, "charges_of_unlike_sites_e": {"Ti1": 0.99, "Ti2": 0.93, "Ti3": 0.87}, "mean_basin_volumes_Å3": {"Ti": 13.4, "Al": 21.9, "Sb": 28.2}}, "structure": {"cell": {"a": 7.868, "c": 5.299}, "sites": [["Ti", "3f", 0.2459, 0, 0], ["Ti", "3g", 0.7626, 0, 0.5], ["Ti", "4h", "1/3", "2/3", 0.2409], ["Al", "3f", 0.6103, 0, 0], ["Sb", "3g", 0.3993, 0, 0.5]], "relaxed_in": "r²SCAN", "starting_structure": "a calculated one, made by putting other elements into a structure from the Materials Project or the Crystallography Open Database and relaxing it with the learned potential PET-OMat"}, "ground_state": {"method": "r²SCAN", "program": "our DFT code", "energy_above_hull_meV_per_atom": 51, "magnetic_order": "none"}, "run_times": {"this_property": ["Our DFT code, r²SCAN single point with Bader charges (16 atoms, 490 k-points): 18 s on 16 vCPUs (AMD EPYC)."]}}